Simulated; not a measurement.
{"formula": "Sr8PtBi5", "space_group": "I-4", "property": "Bader charges", "method": {"name": "r²SCAN+rVV10, with Bader's analysis of the density", "program": "our DFT code", "known_error": "In our tests on over 100 crystals, our DFT code's and VASP's mean charges of an element differed by 0.01 e in the median, and by about 0.3 e at most, in perchlorates, where our DFT code's match a calculation with all the electrons."}, "notes": ["A Bader charge is not an oxidation state: in a salt it's usually smaller, and in an alloy it also counts how the atoms share the space.", "Our own script averages the atoms' charges, and gives any maximum of the density on a bond between two like atoms of a non-metal or metalloid to those atoms.", "Electrons between the atoms, as in an electride, count as an atom's unless the density has a maximum there.", "The values leave out spin–orbit coupling."], "caution": "The crystal's structure or ground state is in some doubt; see the notes after the results.", "values": {"mean_charges_e": {"Sr": 1.36, "Pt": -1.66, "Bi": -1.84}, "mean_basin_volumes_Å3": {"Sr": 21.7, "Pt": 45.5, "Bi": 55.4}}, "structure": {"cell": {"a": 9.948, "c": 10.032}, "sites": [["Sr", "8g", 0.0649, 0.3089, 0.9533], ["Sr", "8g", 0.0769, 0.1756, 0.3052], ["Pt", "2a", 0, 0, 0], ["Bi", "2c", 0, 0.5, 0.25], ["Bi", "8g", 0.1267, 0.2479, 0.6295]], "relaxed_in": "r²SCAN+rVV10", "starting_structure": "a calculated one from the Alexandria database"}, "ground_state": {"method": "r²SCAN+rVV10", "program": "our DFT code", "energy_above_hull_meV_per_atom": 66, "magnetic_order": "none"}, "notes_on_the_results": {"notes": ["The remaining notes are on the crystal's structure and ground state.", "The ground state's Fermi level lies about 0.3 eV below a gap of about 0.8 eV, with 1 hole between them for every 14 atoms.", "Spin–orbit coupling takes the ground state's density of states at the Fermi level from 0.59 to 0.42 per eV per atom. So large a change may come from a sharp peak, and is then unreliable."]}, "run_times": {"this_property": ["Our DFT code, r²SCAN+rVV10 single point with Bader charges (14 atoms, 192 k-points): 53 s on 16 vCPUs (Intel Xeon)."]}}